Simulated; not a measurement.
{"step": "H2O* + O* → 2 OH*", "covered_by": "O*, 9 in the cell, or 8.0 a nm²", "face": "Mo(110)", "about": "Part of a network of reactions for the thermal atomic layer deposition of Mo on itself. The slab was cut from the crystal at rev-vdW-DF2's lattice (a = 3.149 Å), and is 6.7 Å thick, with its lowest 50% of atoms held. In rev-vdW-DF2's tests of this slab with Cl, CO and an adatom, a finer k-mesh than the energies' moved an energy of adsorption by up to 0.03 eV (1.5%), a wider cell (where the site was the same) by 0.02 eV (0.8%), and more held layers by 0.02 eV (0.9%), where the percentages are of those energies' mean size. ", "method": "Plane-wave PAW DFT in our DFT code. rev-vdW-DF2 made the structures and vibrations, from starts that learned potentials proposed, and r²SCAN+rVV10, optB88-vdW and RPBE are single points on those structures. optB88-vdW is close kin to rev-vdW-DF2, so their agreement shows little. RPBE has no dispersion, so it binds large fragments too weakly, to the slab and to each other. A star marks what is adsorbed. Energies are electronic, with no zero-point energy unless they say so. PET-MAD ran with D3 dispersion. The slab is Mo64, with its lowest 32 atoms held, in a cell of 1.12 nm² by 22.5 Å, with a dipole correction. Its k-mesh is 2×2 shifted for structures and 3×3 for energies, which are extrapolated from a Gaussian smearing of 0.2 eV. Each energy had a search for lower electronic states. rev-vdW-DF2's also tested for a magnet, and the other methods have spin only where it found one. In a bond or a structure the slab's atoms are marked (s) and the layer's (l), and z is from the slab's highest atom under the layer alone. Atoms count as bonded within 1.22 times the sum of their covalent radii plus 0.1 Å, and hollows of different stacking aren't told apart. Wavenumbers are with the slab held still, so by the reduced mass the stretch of a bond to one of its atoms is too low, by up to about half where that atom is much the lighter. The layer is held still too, so the stretch of a heavy atom's bond to one of its light atoms can be several times too low. The layer's copies are spectators, and whatever the equation names is added to them. Every structure has that same count, which stay whole on the slab but are arranged anew, and its energy is taken against the layer alone, as its own search arranged it, which needn't be the lowest way. What is added can squeeze the spectators into the rest of a small cell, which can cost more than on a wide face at this coverage. Only a metal atom that is added, bare or in a complex, may bond to spectators, and not if one of its ligands is their like. Any other bond to one counts as another species, and so as another step. Whether such a layer would form, or last at a process's temperature, isn't tested here. Each reactant and product is at its lowest found, in a cell of its own with the whole layer.", "the_layer_alone_in_rev-vdW-DF2": {"copies_by_their_bonds": {"O to 3 Mo": 9}}, "search": "The learned potential PET-MAD began 18 scans and 40 guesses with the bonds half made, tried tops in 80 further arrangements of the spectators, and refined the lowest. DFT tried 2 of its lowest paths, and a lower one may exist. Moves between sites, of the spectators too, are taken to be faster than the step.", "known_errors": ["Against 15 barriers of small molecules on Ru, Rh, Ir and NiAl, derived from measurements (three are those of functionals that match molecular beams, one of them RPBE), the mean absolute error was 0.41 eV (46% of the mean size) in rev-vdW-DF2, 0.50 (55%) in r²SCAN+rVV10, 0.35 (39%) in optB88-vdW and 0.16 (18%) in RPBE. On average rev-vdW-DF2 put the 7 from the gas 0.56 eV (77%) too low, the 5 splittings on the surface 0.29 eV (31%) too low and the 3 recombinations 0.28 eV (22%) too high. In rev-vdW-DF2, 29 differences between them of over 0.2 eV (0.87 on average) were 58% off, and 86% had the right sign. So rev-vdW-DF2 missed our pass mark (0.2 eV and 25%, with differences under 50% off and 85% right in sign). RPBE met it. Trends between faces are barely tested. No measured case had a halogen, a precursor or a large ligand, or was on Mo or a silicide.", "That check is of clean faces. Among spectators only two values were checked, water's binding among O on Ru and CO's barrier to burning among O on Rh (with 0.44 of a layer, against the measured 0.5), and the mean absolute error was 0.18 eV (20% of the mean size) in rev-vdW-DF2, 0.33 (37%) in r²SCAN+rVV10, 0.18 (21%) in optB88-vdW and 0.27 (30%) in RPBE. These are too few for a pass.", "A lower arrangement may exist. A fragment that is no step's reactant has seldom had such a start.", "Of 161 random states and tops on covered faces, a search twice as long from another seed found one lower by over 0.1 eV for 29 (18%), by 1.12 eV at most, and only a higher one for 25. It found one for 1 of the 2 that had none.", "In 14 random cases with no spin in the narrower cells, VASP's r²SCAN+rVV10 gave the saddles' heights over their two ends within 0.008 eV of this program's on average (1.0% of their mean size), and 0.04 eV at worst."], "outcome": "The top is a saddle that was converged on DFT's forces, with a negative curvature along its mode. DFT relaxations from its two sides gave the structures before and after it. Those could stop at 0.05 eV/Å, so either may be a shelf and no true minimum.", "top_above_the_reactants_eV": {"covered": {"rev-vdW-DF2": 0.49, "r²SCAN+rVV10": 0.46, "optB88-vdW": 0.53, "RPBE": 0.65, "range": "0.19 eV, 36% of their mean size (0.07 eV without RPBE)"}, "clean": {"rev-vdW-DF2": 0.23, "r²SCAN+rVV10": 0.2, "optB88-vdW": 0.25, "RPBE": 0.45}}, "top_above_the_products_eV": {"covered": {"rev-vdW-DF2": 0.73, "r²SCAN+rVV10": 0.77, "optB88-vdW": 0.76, "RPBE": 0.7, "range": "0.07 eV, 9% of their mean size (0.04 eV without RPBE)"}, "clean": {"rev-vdW-DF2": 0.55, "r²SCAN+rVV10": 0.61, "optB88-vdW": 0.58, "RPBE": 0.52}}, "reaction_energy_eV": {"covered": {"rev-vdW-DF2": -0.23, "r²SCAN+rVV10": -0.31, "optB88-vdW": -0.23, "RPBE": -0.05, "range": "0.26 eV, 127% of their mean size (0.08 eV without RPBE)", "signs": "agree"}, "clean": {"rev-vdW-DF2": -0.32, "r²SCAN+rVV10": -0.41, "optB88-vdW": -0.34, "RPBE": -0.06}}, "rise_of_the_top_from_the_clean_face_eV": {"rev-vdW-DF2": 0.63, "r²SCAN+rVV10": 0.61, "optB88-vdW": 0.66, "RPBE": 0.77, "range": "0.16 eV, 24% of their mean size (0.05 eV without RPBE)", "signs": "agree"}, "rates": {"about": "By transition-state theory, at kT/h over the highest in free energy of the top and the two sides, with no tunnelling, diffusion or count of equivalent paths. Where two fragments meet, a constant is per site, and is to be multiplied by both coverages. The adsorbate's atoms vibrate harmonically on a rigid slab, with imaginary modes and those under 50 cm⁻¹ raised to that, which understates the entropy of what is loosely bound. They leave out the layer's own vibrations and the entropy of its arrangements.", "°C": [200, 300, 400], "forward": {"rev-vdW-DF2_zero_point_change_to_the_top_eV": -0.13, "rev-vdW-DF2_prefactor_over_the_top_at_300_°C_per_s": "3.4e+12", "log10_rate_constant_per_s": {"rev-vdW-DF2": [8.6, 9.3, 9.8], "r²SCAN+rVV10": [8.9, 9.6, 10.0], "optB88-vdW": [8.2, 9.0, 9.5], "RPBE": [7.0, 8.0, 8.6], "range": [1.9, 1.6, 1.4], "range_without_RPBE": [0.7, 0.6, 0.5]}}, "backward": {"rev-vdW-DF2_zero_point_change_to_the_top_eV": -0.09, "rev-vdW-DF2_prefactor_over_the_top_at_300_°C_per_s": "4.7e+12", "log10_rate_constant_per_s": {"rev-vdW-DF2": [6.0, 7.1, 8.0], "r²SCAN+rVV10": [5.5, 6.7, 7.6], "optB88-vdW": [5.6, 6.8, 7.7], "RPBE": [6.3, 7.4, 8.2], "range": [0.8, 0.7, 0.6], "range_without_RPBE": [0.5, 0.4, 0.4]}}}, "in_rev-vdW-DF2": {"apart": {"H2O*": "O to 1 Mo", "O*": "O to 3 Mo", "OH*": "O to 3 Mo"}, "along_the_path": {"before": {"eV_against_the_top_on_the_structures_mesh": -0.34, "parting_O1–H2_Å": 0.98, "forming_H2–O4_Å": 2.07, "bonded": "O to 1 Mo; O to 3 Mo"}, "top": {"eV_against_the_top_on_the_structures_mesh": 0.0, "parting_O1–H2_Å": 1.26, "forming_H2–O4_Å": 1.2, "bonded": "O to 2 Mo; O to 3 Mo"}, "after": {"eV_against_the_top_on_the_structures_mesh": -0.36, "parting_O1–H2_Å": 2.45, "forming_H2–O4_Å": 0.98, "bonded": "O to 2 Mo; O to 3 Mo"}}, "at_the_top": {"bonds_to_the_slab_Å": {"O1–Mo(s)": [2.22, 2.31], "O4–Mo(s)": [2.08, 2.12, 2.23]}, "own_bonds_Å": {"O1–H2": 1.26, "O1–H3": 0.98, "H2–O4": 1.2}, "bader_charge_e": -1.09, "bader_charges_e": {"O1": -1.14, "H2": 0.62, "H3": 0.58, "O4": -1.14}, "work_function_eV": {"the_layer_alone": 5.43, "with_it": 5.15}, "wavenumbers_cm-1": "1085i 221 241 332 395 439 596 672 783 1189 1570 3596", "to_the_nearest_spectators_Å": ["O4–O(l) 2.69", "O1–O(l) 2.80", "O4–O(l) 2.81"], "structure_Å": "O1 0.00 0.00 1.71; H2 0.90 0.88 1.77; H3 0.04 -0.74 2.35; O4 1.65 1.53 1.11; Mo(s) -1.42 -0.26 -0.09; Mo(s) 1.18 -0.24 -0.16; Mo(s) 0.26 2.45 -0.20; Mo(s) 3.06 2.40 -0.15; O(l) 0.70 4.05 0.99; O(l) -1.89 -1.95 1.05; O(l) 2.56 -1.13 1.05"}}, "run_times": ["a search for a fragment's layers with the learned potential PET-MAD (89 atoms): 1,288 s on 16 vCPUs (AMD EPYC).", "anneals by molecular dynamics, and relaxations with a learned potential, and not DFT (73 atoms): 126 s on one shared H100.", "relaxations with a learned potential, and not DFT (73 atoms): 1 s on one shared H100.", "rev-vdW-DF2 relaxation of a slab in our DFT code, 5 runs (73 atoms): 36 to 80 s each on 16 vCPUs (AMD EPYC, Intel Xeon).", "rev-vdW-DF2 single point on a slab in our DFT code, with a search for lower electronic states, 3 runs (73 to 77 atoms): 18 to 277 s each on 16 vCPUs (AMD EPYC).", "a search for a fragment's poses with the learned potential PET-MAD (67 atoms): 46 s on 16 vCPUs (AMD EPYC).", "a search for a step's saddles with the learned potential PET-MAD, 2 runs (68 to 77 atoms): 495 to 542 s each on 16 vCPUs (AMD EPYC).", "a search for a fragment's poses among spectators with the learned potential PET-MAD (76 atoms): 132 s on 16 vCPUs (AMD EPYC).", "rev-vdW-DF2 search for a saddle and its ends in our DFT code, with the learned potential PET-MAD choosing the steps (77 atoms): 550 s on 16 vCPUs (AMD EPYC).", "r²SCAN+rVV10 single point on a slab in our DFT code, with a search for lower electronic states, 2 runs (73 to 77 atoms): 95 to 142 s each on 16 vCPUs (AMD EPYC).", "optB88-vdW single point on a slab in our DFT code, with a search for lower electronic states, 2 runs (73 to 77 atoms): 36 to 41 s each on 16 vCPUs (AMD EPYC).", "RPBE single point on a slab in our DFT code, with a search for lower electronic states, 2 runs (73 to 77 atoms): 32 to 44 s each on 16 vCPUs (AMD EPYC, Intel Xeon).", "rev-vdW-DF2 force constants of an adsorbate by finite differences in our DFT code (77 atoms): 735 s on 16 vCPUs (Intel Xeon)."]}